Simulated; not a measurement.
{"formula": "Cs4Re6(CN)4S9", "space_group": "P-1", "property": "spin–orbit splittings at the band edges", "method": {"name": "r²SCAN with spin–orbit coupling", "program": "dft", "known_error": "In our tests on 11 semiconductors with no atom heavier than tellurium, r²SCAN's split-off energies were typically 5% under the measured ones (in Carrier and Wei, arXiv:cond-mat/0403409), while its gaps are usually too narrow, and its spin splittings have had only one test against measurement (Sakano et al., arXiv:1205.3005)."}, "notes": ["The bands, and so the gap, were made self-consistent with spin–orbit coupling, with no atom moved.", "The crystal has an inversion, which with time reversal keeps every level twofold, so no band's spins are split.", "Coordinates of k are in the reciprocal axes of the conventional cell.", "The remaining notes are on the crystal's structure and ground state.", "The gap in r²SCAN+rVV10 is typically 20 to 30% too narrow, by our tests."], "values": {"r²SCAN_gap_without_the_coupling_eV": 1.66, "r²SCAN_gap_with_the_coupling_eV": 1.59, "valence_top_at": "Γ", "conduction_bottom_at": "zone-boundary point k = (−0.5, 0.5, 0.5)", "valence_spin_splitting_meV": 0, "valence_spin_splitting_coefficient_α_eV_Å": 0, "conduction_spin_splitting_meV": 0, "conduction_spin_splitting_coefficient_α_eV_Å": 0}, "structure": {"cell": {"a": 9.886, "b": 9.976, "c": 15.073, "alpha": 102.6, "beta": 107.82, "gamma": 101.45}, "sites": [["Cs", "2i", 0.0956, 0.2924, 0.098], ["Cs", "2i", 0.0998, 0.8199, 0.5906], ["Cs", "2i", 0.2622, 0.3963, 0.8046], ["Cs", "2i", 0.2755, 0.8343, 0.2591], ["Re", "2i", 0.3291, 0.5139, 0.4153], ["Re", "2i", 0.3304, 0.0493, 0.9471], ["Re", "2i", 0.3899, 0.3627, 0.5341], ["Re", "2i", 0.3877, 0.8297, 0], ["Re", "2i", 0.4911, 0.642, 0.5987], ["Re", "2i", 0.4911, 0.915, 0.8751], ["C", "2i", 0.1377, 0.5333, 0.3185], ["C", "2i", 0.1391, 0.1062, 0.8841], ["C", "2i", 0.2581, 0.2125, 0.5733], ["C", "2i", 0.2622, 0.64, 0.0071], ["N", "2i", 0.0364, 0.1429, 0.848], ["N", "2i", 0.0357, 0.5476, 0.2613], ["N", "2i", 0.1766, 0.1368, 0.5953], ["N", "2i", 0.1935, 0.5367, 0.0148], ["S", "2i", 0.2292, 0.5134, 0.5429], ["S", "2i", 0.2292, 0.8076, 0.8371], ["S", "2i", 0.246, 0.2549, 0.3614], ["S", "2i", 0.2441, 0.968, 0.0639], ["S", "2i", 0.4386, 0.128, 0.8381], ["S", "2i", 0.4359, 0.7709, 0.4802], ["S", "2i", 0.4539, 0.2823, 0.0664], ["S", "2i", 0.4509, 0.5094, 0.2982], ["S", "2i", 0.4712, 0.8436, 0.7082]], "relaxed_in": "r²SCAN+rVV10", "starting_structure": "a calculated one from the Materials Project"}, "ground_state": {"method": "r²SCAN+rVV10", "program": "dft", "energy_above_hull_meV_per_atom": 0, "magnetic_order": "none"}, "notes_on_the_results": {"notes": ["Without the coupling, the conduction edge at the zone-boundary point k = (−0.5, 0.5, 0.5) has three levels within 158 meV. With it, the second pair of levels there lies 117 meV higher than the first, and the third 209 meV higher. The closest fit to one threefold level has a split-off energy of 113 meV. That doesn't count as a value, since without the coupling another level lies only 90 meV beyond them, and may be among those pairs.", "Without the coupling, the valence edge isn't a threefold level that lies clear of the other bands, so it gets no split-off energy."]}, "run_times": {"this_property": ["r²SCAN single point, 2 runs (54 atoms): 16 s (12 k-points) and 35 s (45 k-points) on 16 vCPUs (AMD EPYC).", "r²SCAN single point with band energies, 3 runs (54 atoms, 12 k-points): from 24 s (bands at 15 k-points) to 92 s (bands at 77 k-points) on 16 vCPUs (AMD EPYC), summing to 2.8 min.", "r²SCAN+SOC single point with band energies (54 atoms, 12 k-points, with a search for the band edges over many further k-points): 71 s on 16 vCPUs (AMD EPYC).", "Together these used 77 vCPU-minutes."]}}